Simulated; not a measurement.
{"formula": "V3O5F", "space_group": "P-1", "property": "electric field gradients and quadrupole couplings", "method": {"name": "r²SCAN+U (U = 1 eV on V)", "program": "dft", "known_error": "In our tests on 74 crystals, none a known magnet or with a U, 83 quadrupole couplings lay typically 10% from the measured ones, but small ones can be far off, and in four salts with nearly degenerate d orbitals Fe's Mössbauer splittings were mostly 1.6 to 3 times too large."}, "notes": ["The gradients are for atoms at rest. Vzz is the tensor's principal value of largest size. A coupling is the size of eQVzz/h, for the isotope's tabulated quadrupole moment Q (Stone, IAEA, INDC(NDS)-0833, 2021). A site's number counts its element's sites in the structure's order.", "The gradients are those of the magnetic state, whose order, uneven filling of the orbitals or slight distortion can give a site a gradient or an asymmetry that the structure's symmetry forbids. Where it makes a site's atoms differ, the largest is given. An NQR line leaves out the hyperfine field of that order, which would split it.", "The remaining notes are on the crystal's structure and ground state.", "In our tests on oxides, the gap in r²SCAN with a U missed measured ones by 0.5 eV on average, and was about as often too wide as too narrow.", "r²SCAN+U can choose the wrong magnetic order, or give one to a crystal that really has none."], "caution": "Some of these results are doubtful; see the notes after them.", "structure": {"cell": {"a": 4.51, "b": 5.403, "c": 7.557, "alpha": 86.93, "beta": 89.06, "gamma": 88.29}, "sites": [["V", "1a", 0, 0, 0], ["V", "1e", 0.5, 0.5, 0], ["V", "2i", 0.0177, 0.3536, 0.6728], ["V", "2i", 0.4811, 0.8472, 0.646], ["O", "2i", 0.1897, 0.7019, 0.1038], ["O", "2i", 0.2041, 0.3712, 0.4272], ["O", "2i", 0.2149, 0.0241, 0.7674], ["O", "2i", 0.2989, 0.5284, 0.7641], ["O", "2i", 0.2916, 0.8709, 0.431], ["F", "2i", 0.3009, 0.1979, 0.1061]], "relaxed_in": "r²SCAN+U (U = 1 eV on V)", "starting_structure": "a calculated one from the Materials Project"}, "values": {"sites": {"V1": {"Vzz_1e21_V_per_m2": 11.0, "asymmetry": 0.91, "Vzz_axis": "towards a neighbouring F", "isotope": "51V", "quadrupole_coupling_size_MHz": 13.8, "highest_NQR_line_MHz": 2.7}, "V2": {"Vzz_1e21_V_per_m2": 7.46, "asymmetry": 0.17, "Vzz_axis": "at 89° to its shortest bond (to O)", "isotope": "51V", "quadrupole_coupling_size_MHz": 9.38, "highest_NQR_line_MHz": 2.0}, "V3": {"Vzz_1e21_V_per_m2": 6.22, "asymmetry": 0.18, "Vzz_axis": "towards a neighbouring O", "isotope": "51V", "quadrupole_coupling_size_MHz": 7.82, "highest_NQR_line_MHz": 1.67}, "V4": {"Vzz_1e21_V_per_m2": 0.82, "asymmetry": 0.97, "isotope": "51V", "quadrupole_coupling_size_MHz": 1.04, "highest_NQR_line_MHz": 0.2}, "O1": {"Vzz_1e21_V_per_m2": 1.53, "asymmetry": 0.5, "isotope": "17O", "quadrupole_coupling_size_MHz": 0.944, "highest_NQR_line_MHz": 0.271}, "O2": {"Vzz_1e21_V_per_m2": -2.87, "asymmetry": 0.33, "isotope": "17O", "quadrupole_coupling_size_MHz": 1.78, "highest_NQR_line_MHz": 0.523}, "O3": {"Vzz_1e21_V_per_m2": 2.31, "asymmetry": 0.85, "isotope": "17O", "quadrupole_coupling_size_MHz": 1.43, "highest_NQR_line_MHz": 0.387}, "O4": {"Vzz_1e21_V_per_m2": -2.63, "asymmetry": 0.35, "isotope": "17O", "quadrupole_coupling_size_MHz": 1.63, "highest_NQR_line_MHz": 0.476}, "O5": {"Vzz_1e21_V_per_m2": -2.82, "asymmetry": 0.65, "isotope": "17O", "quadrupole_coupling_size_MHz": 1.74, "highest_NQR_line_MHz": 0.489}, "F": {"Vzz_1e21_V_per_m2": -7.95, "asymmetry": 0.57}}}, "ground_state": {"method": "r²SCAN+U", "program": "dft", "energy_above_hull_meV_per_atom": 35, "magnetic_order": "antiferromagnetic"}, "notes_on_the_results": {"notes": ["By Löwdin's projections, V1's d orbitals hold 3.20 electrons, and dxy + dx²−y² − (dxz + dyz)/2 − dz² is +0.46, with z along the axis of Vzz; V2's d orbitals hold 3.20 electrons, and dxy + dx²−y² − (dxz + dyz)/2 − dz² is +0.22, with z along the axis of Vzz; V3's d orbitals hold 3.13 electrons, and dxy + dx²−y² − (dxz + dyz)/2 − dz² is +0.54, with z along the axis of Vzz. These counts move charge from anions to cations, so they compare only between sites with like neighbours, and to about 0.03 electron. A positive imbalance makes Vzz more positive, but uneven p orbitals, which aren't counted, often outweigh it.", "Where the asymmetry is near 1, Vzz's sign and axis say little.", "The remaining notes are on the crystal's structure and ground state.", "The crystal lies 35 meV per atom above another structure of this formula, one from the Materials Project in space group Pmn2_1.", "The electrons with a U may settle in several states, and this is the lowest that a search found in this cell."]}, "run_times": {"this_property": ["r²SCAN+U single point with electric field gradients (36 atoms, 112 k-points, spin-polarised): 2.6 min on 16 vCPUs (Intel Xeon).", "r²SCAN+U single point (36 atoms, 112 k-points, spin-polarised): 99 s on 16 vCPUs (Intel Xeon).", "Together these used 68 vCPU-minutes."]}}